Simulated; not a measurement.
{"material": "amorphous SiO₂/largely crystalline HfO₂ with an oxide layer of 50% Gd and 50% Zr", "family": "dipole layers between amorphous silica and largely crystalline hafnia", "design": {"dopant": "Gd", "codopant": "Zr", "share": 50}, "added_cations_1e14_per_cm2": {"Gd": 3.63, "Zr": 3.63}, "method": "Learned potentials made this structure. NEP89 quenched the two films, and PET-MAD relaxed them, and then, with every mass set to 25 u, melted the middle of the stack at 5000 K, held it at 3200 K for 4.5 ps, cooled it to 1400 K in 9 ps and then to 100 K, and relaxed it. r²SCAN in VASP at 420 eV (PAW, Γ point, dipole correction) then relaxed it for up to 12 steps, towards 0.12 eV/Å. Atoms tagged 0 stayed where the potentials put them, and those tagged 2 moved as one body. A threshold shift is the vacuum step of a blank, which is the same stack with a layer of HfO₂, less this stack's. The learned potential is poor for open 4f shells, so it melted Y in place of Gd, and only the DFT relaxation tells the two apart. There Gd is trivalent, with its 4f electrons held in the core, so their levels are left out of the gap. Our DFT code has no PAW file of Eu, Gd or Yb with 4f in the core, so VASP calculated these cells. The undoped ones are our DFT code's.", "check_against_measurements": "This method missed its check: for six elements, differences between mean shifts were 0.32 V off, where 0.25 was allowed and predicting no change gives 0.44. That supports a large change's direction, and not its size. The other quantities are unchecked. Measured with Gd alone, in other stacks: about −0.35 V from a cap of unknown dose, though +0.11 V without the gate's silicon overlayer (Caraveo-Frescas et al., Applied Physics Letters, 2012). No measured shift was compared for Zr.", "limits": "There is no silicon channel, gate metal or fixed charge, and the layer was put at the interface by hand. The potentials have no explicit long-range electrostatics. PET-MAD's energies favour large dipoles more than r²SCAN's do, so it probably exaggerates differences between layers. The slab's free faces can set its gap. The melt's height is fixed by an assumed volume for each oxide, which the added thickness mostly repeats.", "note": "This is one small glass. Its step scatters from glass to glass by 0.6 to 1.2 V, depending on the layer, so only the mean of many is a prediction. A state's shares are of its weight inside VASP's PAW spheres, and another division would give other shares.", "zero_of_the_shifts": "The blank only adds HfO₂ to HfO₂, which should shift nothing, yet its vacuum step lies 0.26 ± 0.05 V from that of the stack with no layer, for an unknown cause. So the zero of these shifts is unsure by about that much, and those from the blank were mostly more negative than the measured ones. This layer's mean shift is negative from the blank and positive from the stack with no layer, so the calculation doesn't show which way it moves a threshold.", "threshold_shift_of_all_cells_V": {"mean": -0.202, "standard_error": 0.063, "cells": 128, "mean_from_the_stack_with_no_layer": 0.063}, "r2SCAN": {"vacuum_step_hafnia_less_silica_eV": -1.014, "slab_gap_eV": 4.229, "highest_filled_state_shares": {"O": 0.92, "Si": 0.0, "Hf": 0.04, "Gd": 0.02, "Zr": 0.02}, "lowest_empty_state_shares": {"O": 0.14, "Si": 0.0, "Hf": 0.86, "Gd": 0.0, "Zr": 0.0}, "threshold_shift_V": -0.403, "largest_force_left_eV_per_angstrom": 0.095, "dopants": {"Gd": {"effective_coordination_number": 6.34, "oxygen_bond_angstrom": 2.354, "share_of_its_oxygens_on_Si": 0.46, "share_of_its_oxygens_on_Hf": 0.54}, "Zr": {"effective_coordination_number": 5.56, "oxygen_bond_angstrom": 2.091, "share_of_its_oxygens_on_Si": 0.44, "share_of_its_oxygens_on_Hf": 0.44}}, "Si_O_Si_bridges": 42, "oxygens_on_one_Si": 12, "O_O_bonds": 0}, "structure_from_the_learned_potentials": {"cell_angstrom": [10.5, 10.5, 29.0], "elements": "O O O O O O Si O O O O O Si Si O O Si O O Si O O Si Si O O O Si O Si Si O O O O O Si O O O Si O O Si Si Si O Si Si Si Si Si O O Si Si O O O O O Si O O Si O O O O O O O Hf O Hf Hf O Hf Hf Hf O Hf O O O O O O O Hf Hf O Hf Hf O O O O Hf O O O Hf O O O O Hf O O O O O Hf O O O Hf Hf Hf O Hf O O O Hf Hf O O O O O O O O O O Hf Hf O O O Hf O O O O Gd O O Gd O O Zr Zr O O O Zr O O Zr O O Gd Gd", "tags": "1101110100001111010000111111010101100110101000101111100111111001100000012111212122221221212121112122112121121112211121111222212211221222212111221111111111111111111111", "positions_angstrom": [[0.541, 5.275, 13.123], [0.921, 10.389, 15.625], [5.738, 10.232, 6.128], [6.768, 9.608, 12.576], [6.608, 8.798, 14.925], [5.06, 2.147, 9.486], [6.43, 6.566, 7.356], [1.427, 9.704, 10.484], [1.25, 0.537, 7.241], [0.655, 1.933, 5.121], [3.642, 8.702, 6.566], [6.142, 5.999, 8.878], [5.929, 2.932, 13.146], [5.194, 6.922, 9.813], [10.055, 1.352, 8.929], [6.803, 0.265, 10.344], [0.728, 7.141, 7.757], [2.318, 2.039, 9.138], [9.621, 7.134, 5.21], [8.644, 1.46, 8.095], [10.139, 5.967, 7.515], [3.02, 0.403, 5.448], [5.709, 8.9, 13.61], [10.382, 1.974, 12.912], [8.367, 8.487, 10.93], [9.464, 3.237, 12.362], [2.685, 7.578, 11.561], [4.84, 5.345, 14.514], [0.461, 9.756, 5.015], [6.957, 9.308, 10.992], [0.999, 1.764, 8.278], [4.625, 6.005, 11.014], [2.16, 6.698, 7.105], [0.985, 7.357, 9.376], [8.609, 4.996, 14.162], [4.944, 6.432, 6.642], [1.363, 0.512, 5.625], [7.669, 2.34, 9.117], [9.65, 0.564, 13.441], [7.773, 0.113, 7.869], [3.731, 1.253, 9.352], [8.379, 9.39, 5.699], [1.922, 10.271, 13.031], [7.14, 9.61, 6.756], [4.124, 10.233, 6.506], [3.674, 7.267, 7.277], [4.614, 2.322, 13.848], [10.28, 2.947, 6.106], [1.374, 8.113, 10.751], [9.133, 7.563, 12.035], [1.959, 0.362, 11.523], [9.534, 4.832, 12.83], [3.529, 5.787, 13.505], [0.056, 8.493, 7.162], [9.87, 8.713, 5.709], [6.509, 1.865, 10.164], [10.344, 1.261, 18.154], [0.227, 7.983, 11.927], [8.911, 5.98, 11.785], [8.937, 8.055, 13.583], [7.171, 2.42, 14.077], [9.252, 5.818, 6.158], [8.962, 2.128, 6.644], [5.865, 8.29, 10.366], [3.895, 6.766, 12.246], [9.746, 4.379, 5.515], [3.961, 7.389, 8.872], [6.796, 8.162, 7.419], [7.65, 5.815, 6.564], [4.055, 0.388, 7.999], [0.745, 3.134, 7.421], [3.441, 0.637, 10.855], [5.232, 6.62, 22.454], [3.889, 9.765, 19.433], [4.855, 10.49, 17.857], [8.524, 5.458, 18.684], [5.232, 2.736, 23.928], [7.05, 8.124, 19.774], [3.482, 4.032, 23.558], [1.784, 8.063, 16.663], [1.732, 2.737, 23.93], [6.983, 9.283, 23.555], [10.482, 0.254, 22.169], [6.982, 2.783, 21.973], [10.352, 8.016, 15.798], [5.234, 7.988, 23.925], [5.232, 10.429, 23.98], [2.158, 8.397, 14.66], [3.48, 2.782, 21.973], [1.819, 5.164, 18.124], [3.482, 9.283, 23.555], [8.952, 9.143, 19.495], [6.98, 4.032, 23.558], [0.051, 2.388, 19.85], [5.232, 1.977, 20.335], [3.99, 1.803, 17.97], [3.482, 0.255, 22.166], [9.054, 3.737, 19.474], [8.73, 6.619, 22.456], [10.486, 8.033, 21.969], [1.762, 6.844, 20.396], [8.702, 1.4, 20.346], [10.482, 9.28, 23.557], [1.825, 1.445, 20.343], [3.483, 5.505, 22.168], [9.008, 2.073, 15.949], [3.69, 4.374, 18.631], [1.732, 6.619, 22.453], [1.29, 8.709, 18.574], [7.166, 7.052, 18.058], [8.55, 5.303, 16.716], [8.732, 7.988, 23.926], [8.732, 10.429, 23.985], [7.084, 2.753, 19.806], [10.488, 6.201, 18.562], [5.678, 6.305, 15.484], [10.483, 2.78, 21.976], [8.504, 0.215, 18.256], [0.019, 7.821, 19.787], [3.378, 2.678, 19.738], [6.137, 3.724, 16.465], [5.233, 1.369, 22.455], [3.483, 8.032, 21.971], [1.732, 5.178, 23.981], [5.232, 5.179, 23.982], [4.571, 2.494, 15.954], [1.732, 1.369, 22.457], [8.733, 2.738, 23.93], [8.453, 9.802, 16.522], [5.234, 7.144, 20.166], [8.728, 5.178, 23.984], [6.981, 5.505, 22.168], [7.129, 1.659, 18.192], [6.986, 8.033, 21.97], [1.732, 7.987, 23.924], [6.984, 0.257, 22.167], [1.733, 10.428, 23.983], [3.382, 7.958, 19.778], [10.481, 4.033, 23.559], [1.654, 6.112, 16.289], [3.508, 9.441, 16.679], [8.632, 6.762, 20.326], [8.734, 1.37, 22.458], [10.48, 5.505, 22.17], [5.112, 7.569, 12.946], [5.549, 0.751, 16.017], [1.44, 3.822, 19.61], [5.282, 5.612, 17.644], [0.633, 2.612, 14.235], [2.699, 1.724, 15.647], [8.163, 7.449, 15.765], [1.196, 3.656, 16.853], [3.268, 6.914, 18.024], [0.57, 1.81, 16.218], [7.944, 3.721, 15.573], [0.931, 1.625, 11.678], [3.879, 4.459, 15.522], [6.548, 9.709, 18.71], [3.053, 10.362, 14.866], [6.368, 2.597, 11.616], [5.821, 4.548, 13.472], [0.292, 9.096, 14.113], [6.661, 4.587, 19.108], [4.556, 9.97, 13.711], [1.729, 4.604, 14.729], [7.655, 0.382, 14.809]]}, "structure_after_r2SCAN": {"cell_angstrom": [10.5, 10.5, 29.0], "elements": "O O O O O O Si O O O O O Si Si O O Si O O Si O O Si Si O O O Si O Si Si O O O O O Si O O O Si O O Si Si Si O Si Si Si Si Si O O Si Si O O O O O Si O O Si O O O O O O O Hf O Hf Hf O Hf Hf Hf O Hf O O O O O O O Hf Hf O Hf Hf O O O O Hf O O O Hf O O O O Hf O O O O O Hf O O O Hf Hf Hf O Hf O O O Hf Hf O O O O O O O O O O Hf Hf O O O Hf O O O O Gd O O Gd O O Zr Zr O O O Zr O O Zr O O Gd Gd", "tags": "1101110100001111010000111111010101100110101000101111100111111001100000012111212122221221212121112122112121121112211121111222212211221222212111221111111111111111111111", "positions_angstrom": [[0.619, 5.129, 13.033], [1.002, 10.216, 15.566], [5.738, 10.232, 6.128], [6.814, 9.496, 12.574], [6.597, 8.624, 14.901], [5.077, 2.117, 9.462], [6.43, 6.566, 7.356], [1.513, 9.61, 10.466], [1.25, 0.537, 7.241], [0.655, 1.933, 5.121], [3.642, 8.702, 6.566], [6.142, 5.999, 8.878], [5.958, 2.784, 13.107], [5.181, 6.891, 9.814], [10.056, 1.344, 8.923], [6.833, 0.214, 10.34], [0.728, 7.141, 7.757], [2.328, 2.039, 9.123], [9.621, 7.134, 5.21], [8.644, 1.46, 8.095], [10.139, 5.967, 7.515], [3.02, 0.403, 5.448], [5.727, 8.752, 13.572], [10.38, 1.846, 12.839], [8.378, 8.403, 10.888], [9.493, 3.132, 12.278], [2.706, 7.464, 11.583], [4.93, 5.189, 14.493], [0.461, 9.756, 5.015], [6.979, 9.247, 10.977], [0.999, 1.764, 8.278], [4.618, 5.914, 10.968], [2.16, 6.698, 7.105], [0.993, 7.298, 9.372], [8.676, 4.9, 14.092], [4.944, 6.432, 6.642], [1.363, 0.512, 5.625], [7.674, 2.332, 9.105], [9.67, 0.428, 13.342], [7.773, 0.113, 7.869], [3.734, 1.246, 9.349], [8.379, 9.39, 5.699], [1.963, 10.159, 13.021], [7.14, 9.61, 6.756], [4.124, 10.233, 6.506], [3.674, 7.267, 7.277], [4.638, 2.2, 13.814], [10.28, 2.947, 6.106], [1.423, 8.025, 10.746], [9.159, 7.478, 11.987], [2.008, 0.266, 11.525], [9.595, 4.727, 12.754], [3.607, 5.632, 13.494], [0.056, 8.493, 7.162], [9.87, 8.713, 5.709], [6.523, 1.814, 10.134], [10.392, 0.968, 18.048], [0.252, 7.91, 11.893], [8.971, 5.892, 11.723], [8.966, 7.963, 13.538], [7.216, 2.218, 13.974], [9.252, 5.818, 6.158], [8.962, 2.128, 6.644], [5.85, 8.255, 10.378], [3.926, 6.639, 12.243], [9.746, 4.379, 5.515], [3.961, 7.389, 8.872], [6.796, 8.162, 7.419], [7.65, 5.815, 6.564], [4.055, 0.388, 7.999], [0.745, 3.134, 7.421], [3.465, 0.611, 10.84], [5.341, 6.271, 22.326], [4.031, 9.45, 19.319], [4.991, 10.245, 17.788], [8.632, 5.117, 18.601], [5.34, 2.387, 23.799], [7.172, 7.797, 19.675], [3.591, 3.683, 23.429], [1.892, 7.806, 16.581], [1.841, 2.388, 23.802], [7.092, 8.934, 23.427], [10.591, -0.096, 22.041], [7.091, 2.433, 21.845], [10.466, 7.793, 15.727], [5.343, 7.639, 23.797], [5.341, 10.079, 23.851], [2.252, 8.223, 14.606], [3.589, 2.432, 21.844], [1.922, 4.896, 18.082], [3.591, 8.934, 23.427], [9.062, 8.797, 19.38], [7.089, 3.683, 23.429], [0.151, 2.061, 19.736], [5.328, 1.627, 20.22], [4.054, 1.525, 17.894], [3.591, -0.095, 22.037], [9.149, 3.384, 19.364], [8.839, 6.269, 22.327], [10.594, 7.684, 21.84], [1.88, 6.493, 20.271], [8.792, 1.053, 20.224], [10.591, 8.931, 23.428], [1.919, 1.115, 20.231], [3.592, 5.156, 22.04], [9.028, 1.894, 15.883], [3.78, 4.074, 18.583], [1.84, 6.269, 22.325], [1.408, 8.384, 18.508], [7.309, 6.733, 17.992], [8.651, 5.012, 16.648], [8.841, 7.638, 23.798], [8.84, 10.08, 23.856], [7.18, 2.407, 19.697], [10.578, 5.869, 18.494], [5.831, 6.103, 15.455], [10.592, 2.431, 21.847], [8.583, -0.112, 18.186], [0.125, 7.483, 19.686], [3.458, 2.371, 19.651], [6.219, 3.448, 16.409], [5.342, 1.02, 22.326], [3.592, 7.682, 21.842], [1.841, 4.829, 23.852], [5.34, 4.829, 23.854], [4.59, 2.306, 15.939], [1.841, 1.019, 22.329], [8.842, 2.389, 23.802], [8.55, 9.551, 16.428], [5.339, 6.818, 20.033], [8.837, 4.829, 23.855], [7.09, 5.155, 22.039], [7.139, 1.279, 18.099], [7.094, 7.684, 21.841], [1.84, 7.638, 23.796], [7.093, -0.093, 22.039], [1.842, 10.079, 23.854], [3.49, 7.659, 19.671], [10.59, 3.683, 23.431], [1.734, 5.867, 16.25], [3.581, 9.218, 16.632], [8.744, 6.425, 20.229], [8.843, 1.021, 22.33], [10.589, 5.156, 22.041], [5.192, 7.392, 12.916], [5.452, 0.512, 15.879], [1.537, 3.488, 19.515], [5.386, 5.352, 17.625], [0.601, 2.465, 14.182], [2.72, 1.601, 15.558], [8.206, 7.196, 15.667], [1.253, 3.429, 16.822], [3.387, 6.625, 17.934], [0.591, 1.623, 16.143], [7.987, 3.531, 15.445], [0.967, 1.518, 11.635], [3.987, 4.307, 15.521], [6.657, 9.356, 18.599], [3.148, 10.2, 14.861], [6.38, 2.538, 11.57], [5.904, 4.395, 13.453], [0.376, 8.928, 14.086], [6.784, 4.249, 19.047], [4.538, 9.786, 13.562], [1.816, 4.379, 14.653], [7.729, 0.167, 14.704]]}, "run_times": ["melt and quench of 2 cells with the learned potential PET-MAD, 64 runs (166 atoms): 2,068 to 4,930 s each on 4 vCPUs (AMD EPYC, Intel Xeon).", "r²SCAN relaxation in VASP, 128 runs (166 atoms): 1,004 to 11,550 s each on 16 vCPUs (AMD EPYC, Intel Xeon).", "HSE06 single point in VASP, 4 runs (166 atoms): 1,607 to 2,056 s each on 16 vCPUs (AMD EPYC, Intel Xeon)."]}